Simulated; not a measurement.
{"formula": "MnNi2Ga2", "space_group": "P-3m1", "property": "magnetocrystalline anisotropy and orbital moments", "method": {"name": "r²SCAN with spin–orbit coupling, in the projected form, by second variation, summed by tetrahedra", "program": "dft", "known_error": "On 20 ferromagnetic metals in our tests, given their measured structures and orders, it had the measured easy direction for 16 and the anisotropy constant within a factor of two for 10, but another order can reverse its sign. r²SCAN has no unique form for spins that can tilt. On 60 random magnets with small cells, in the DFT code but with smearing, older PAW data and coarser k-meshes, the spin–orbit part in its multicollinear form, which we trust less, differed from the projected form's by a median of 21%, and had the other sign for 6. In the projected form, second variation came within 10% of self-consistent runs for 56 of the 58 of those that had both."}, "notes": ["The anisotropy field is 2K/M, the magnetic hardness is √(K/μ₀M²), and the bound on the energy product is for a coercivity as large as that field.", "The anisotropy is for 0 K, and includes the dipolar energy. We haven't tested the orbital moments against measurements.", "The remaining notes are on the crystal's structure and ground state.", "r²SCAN can give a metal moments that are too large, or that the real one lacks, and can choose the wrong order."], "values": {"anisotropy_constant_MJ_per_m3": 0.42, "anisotropy_energy_meV_per_magnetic_atom": 0.18, "easy_axis": "c", "direction_is_clear_of_the_k_point_error": true, "anisotropy_field_T": 1.6, "magnetic_hardness_parameter": 1.07, "bound_on_the_energy_product_kJ_per_m3": 93, "spin_magnetisation_T": 0.68, "orbital_moments_μB": {"spins along c": {"Mn": 0.016, "Ni": 0.005}, "spins along a": {"Mn": 0.012, "Ni": 0.007}}}, "structure": {"cell": {"a": 4.066, "c": 4.796}, "sites": [["Mn", "1a", 0, 0, 0], ["Ni", "2d", "1/3", "2/3", 0.1521], ["Ga", "2d", "1/3", "2/3", 0.6516]], "relaxed_in": "r²SCAN", "starting_structure": "a calculated one from the Alexandria database"}, "ground_state": {"method": "r²SCAN", "program": "dft", "energy_above_hull_meV_per_atom": 72, "magnetic_order": "ferromagnetic"}, "notes_on_the_results": {"notes": ["Spin–orbit coupling is added to the collinear state by second variation. In r²SCAN the spin moments within atomic spheres are Mn 3.70, Ni 0.19 μB.", "The easy axis is c. Spins at right angles to it, along a, cost 0.182 meV per magnetic atom more, so K = 0.42 MJ/m³, to within about 0.01 from the k-points and how they are summed.", "In meV per magnetic atom, the energy along a less that along c is made of +0.211 from spin–orbit coupling in second variation with smearing, +0.009 from removing the smearing and −0.038 from the dipolar fields between the atoms (without a sample's shape). Half the change in each element's spin–orbit energy is Mn +0.201, Ni +0.037, Ga −0.028. That splits what two elements cause together equally between them, and would add up to the first part if second order were exact.", "Orbital moments are means over a site's atoms, projected on orthogonalised (Löwdin) atomic orbitals, in second variation, and positive where parallel to the atom's spin.", "The dipolar part is summed over the spin density of the run without spin–orbit coupling. It leaves out each atom's field on itself, taking an atom to be all the points that lie nearest to it. With touching spheres as the atoms, it would be −0.029 meV per magnetic atom, in place of −0.038.", "In its projected form, r²SCAN sees the spin density only along the direction that is being tested, so a tilt of the spins away from that direction has no exchange field.", "The finest k-mesh has 5,184 points. The directions' energies are summed on it by tetrahedra, which have no smearing but converge more slowly with the k-mesh. The density, the spin and orbital moments and the elements' shares have a Gaussian smearing of 0.1 eV. The PAW data and the cutoff, of 528 eV, are the defaults of the DFT code."]}, "run_times": {"this_property": ["r²SCAN single point (5 atoms, 648 k-points, spin-polarised): 16 s on 4 vCPUs (Intel Xeon).", "NumPy and SciPy, dipolar sum over the spin density: 3 s on 4 vCPUs (Intel Xeon).", "r²SCAN single point with force-theorem magnetic anisotropy, continued from the converged state (5 atoms, 648 k-points, 5,184-point k-mesh for the non-self-consistent bands, spin-polarised): 2.0 min on 4 vCPUs (Intel Xeon).", "Together these used 9.3 vCPU-minutes."]}}